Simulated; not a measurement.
{"formula": "Na2TlAgBr6", "space_group": "R3", "property": "orbital make-up of the electronic states", "method": {"name": "r²SCAN+rVV10, with Löwdin's projections of the states", "program": "our DFT code", "known_error": "In our tests on 61 crystals, our DFT code and VASP agreed within 0.05 eV on a centre and 1 point on a share nine times in ten, but another choice of orbitals often changes a share by 10 to 60% of itself, and typically moves a centre by 0.1 eV, or by 0.3 for an early metal's d and 0.7 for a metal's p."}, "notes": ["Our DFT code projects the states on free atoms' orbitals, made orthogonal by Löwdin's method, and our own script averages over energy, so counts and shares are approximate.", "A shell's centre is the mean energy of the middle 80% of its filled states, over all its element's atoms, and its marks are the means around their 10% and 90% points. Its count includes its share of the bonds, so a formally empty shell has one too.", "Energies are from the valence-band top, and states are counted down to −12 eV, or −17 for Tl 6s, Tl 6p and Br 4p. A shell may have gaps between its marks, so its centre is a mean and needn't be a level. Weight in a distant band can pull a mark far out, and the centre too.", "The shares of the highest filled and the lowest empty state are means over any states that are degenerate with them. Those within 0.3 eV can differ, since a flatter band nearby can outweigh that state.", "The rest of the states lies in shells that aren't named, such as most elements' outer s, or in no orbital, as between the atoms. Most metals' empty p shells aren't projected on, so their neighbours' counts and shares take in part of that weight.", "These states are calculated without spin–orbit coupling, which would split Br 4p and Tl 6p.", "The remaining notes are on the crystal's structure and ground state.", "r²SCAN+rVV10 puts Cu's and Ag's filled d levels too high, so such a compound's gap is typically 1 to 2 eV too narrow, and can close."], "values": {"filled_shells": {"Tl 6s": {"electrons_per_atom": 1.2, "centre_eV": -5.99, "lower_mark_eV": -10.1, "upper_mark_eV": -3.8}, "Tl 6p": {"electrons_per_atom": 1.4, "centre_eV": null, "lower_mark_eV": null, "upper_mark_eV": -1.8}, "Ag 4d": {"electrons_per_atom": 9.9, "centre_eV": -2.23, "lower_mark_eV": -3.3, "upper_mark_eV": -0.5}, "Br 4p": {"electrons_per_atom": 5.5, "centre_eV": -1.89, "lower_mark_eV": -3.6, "upper_mark_eV": -0.7}}, "shares_within_0.3_eV_of_the_valence_band_top_percent": {"Br 4p": 64, "Ag 4d": 33, "Tl 6p": 1, "the rest": 2}, "shares_within_0.3_eV_of_the_conduction_band_bottom_percent": {"Br 4p": 50, "Tl 6s": 33, "Ag 4d": 1, "the rest": 16}, "shares_of_the_highest_filled_state_percent": {"Br 4p": 66, "Ag 4d": 33, "the rest": 2}, "shares_of_the_lowest_empty_state_percent": {"Br 4p": 45, "Tl 6s": 31, "the rest": 23}}, "structure": {"cell": {"a": 7.198, "c": 19.263}, "sites": [["Na", "3a", 0, 0, 0], ["Na", "3a", 0, 0, 0.4949], ["Tl", "3a", 0, 0, 0.6904], ["Ag", "3a", 0, 0, 0.1958], ["Br", "9b", 0.0348, 0.6841, 0.2667], ["Br", "9b", 0.04, 0.3408, 0.7681]], "relaxed_in": "r²SCAN+rVV10", "starting_structure": "a calculated one from the Alexandria database"}, "ground_state": {"method": "r²SCAN+rVV10", "program": "our DFT code", "energy_above_hull_meV_per_atom": 13, "magnetic_order": "none"}, "notes_on_the_results": {"notes": ["Part of Tl 6p lies far down, among the s bands, which pull its lower mark down to −14.3 eV, and can pull its centre too, which comes out at −6.36 eV, so neither is given as a value."]}, "run_times": {"this_property": ["Our DFT code, r²SCAN+rVV10 single point with density of states (10 atoms, 5×5×5 k-mesh, 10×10×10 k-mesh for the density of states): 36 s on 16 vCPUs (Intel Xeon)."]}}